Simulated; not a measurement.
{"material": "Pca2₁ ZrO₂(110) on Fm-3m Pt(111)", "what": "A dielectric film's permittivity, and the inverse capacitance of its ideal interface, calculated in r²SCAN+rVV10", "check_against_measurements": "The interface capacitance from this method failed its check against measurements, so it is only an ideal, abrupt interface's and shouldn't be taken for a real device's. On six measured capacitors it did worse than guessing, being about 60 m²/F too low for two of amorphous Al₂O₃, for which sapphire stood in, and from 7 too low to 9 too high for the others. The permittivities were far better than guessing, but also missed the bars that were set beforehand: the static one through a few crystals with soft modes, and the electronic one narrowly.", "cell": {"method": "Both lattices are from r²SCAN+rVV10 in VASP, and the electrode is strained to fit the film. This is the pair's smallest fit, whose faces needn't be those that would grow. The learned potential PET-MAD, with D3's dispersion, relaxed 64 placings and chose the endings and how the two lie. r²SCAN+rVV10 in our DFT code then relaxed the stack to 0.01 eV/Å, within any symmetry that it nearly had, and with the electrode's last 3 Å held where that potential left it. The DFT runs have no spin. It wasn't searched for unstable modes, and nothing tests whether the two would react.", "film": {"bulk_lattice_lengths_A": [5.272, 5.064, 5.085], "atoms": 144, "thickness_between_outer_atoms_A": 20.5, "plane_at_the_interface_before_relaxing": "4 Zr and 6 O"}, "electrode": {"bulk_lattice_lengths_A": [3.935, 3.935, 3.935], "atoms": 55, "thickness_between_outer_atoms_A": 9.2, "plane_at_the_interface_before_relaxing": "11 Pt", "strain_in_the_plane": "+3.3% and −2.4%"}, "shortest_distance_across": "2.06 Å, from the electrode's Pt to the film's O"}, "definitions": "The permittivity is along the film's normal. For a film of thickness t, 1/C per area is t/(ε ε₀) plus this one interface's inverse capacitance, and a capacitor's other interface adds its own. t counts from where the film would begin if all its atoms had the density of its middle, and each Å by which that plane is moved into the film adds 11.29/ε m²/F. A negative value only means that the film acts thinner than t. The added oxide thickness is the same quantity in Å of SiO₂. The electrode's imperfect screening is included. A small part of that, the Fermi level's rise within its bands, was worked out from its levels outside the program. Here t counts from 1.19 Å above the electrode's highest atom. Our DFT code's own output counts t from the input's dielectric_boundary, midway between the two sides, and lacks that small part, so it prints another value.", "with_relaxed_ions": {"method": "r²SCAN+rVV10, on 4×3 k-points with 0.15 eV of Gaussian smearing. A charged sheet over the film draws in 3×10¹² electrons per cm², and the values come from a straight line through the potential's change in the film. The ions relax in its field, at 0 K, with the film free along its normal and in shear but clamped in its plane. Constant forces cancel those that the first relaxation left.", "program": "Our DFT code (PAW, 500 eV)", "known_error": "The permittivity was a median of 4% from measurements at room temperature, on 39 crystals, but four of the five measured above 30 came out 18 to 110% too high. The inverse capacitance failed its check, and in trials on about 40 stacks a thicker film, a tighter relaxation or an electrode's finer k-mesh moved it by up to 0.8 m²/F, but for one that then fell into another structure.", "errors_from_the_lines_bend_and_any_leak_alone": {"permittivity": 0.1, "inverse_capacitance_m2_per_F": 0.03}, "static_permittivity": 24.3, "inverse_interface_capacitance_m2_per_F": 0.5, "added_oxide_thickness_A": 0.2}, "with_frozen_ions": {"method": "r²SCAN+rVV10, on 4×3 k-points with 0.15 eV of Gaussian smearing. A charged sheet over the film draws in 3×10¹² electrons per cm², and the values come from a straight line through the potential's change in the film. The ions are frozen.", "program": "Our DFT code (PAW, 500 eV)", "known_error": "The permittivity was 5% too high on average, against 36 measured crystals. This inverse capacitance wasn't compared with measurements. A k-mesh twice as fine moved it by up to 0.3 m²/F on ten electrodes. VASP repeated it within 0.5 on five of the six stacks that had a value in both codes.", "errors_from_the_lines_bend_and_any_leak_alone": {"permittivity": 0.006, "inverse_capacitance_m2_per_F": 0.03}, "electronic_permittivity": 5.11, "inverse_interface_capacitance_m2_per_F": -0.2, "added_oxide_thickness_A": -0.1}, "bulk_crystal": {"method": "The dielectric response of the film's bulk crystal in r²SCAN+rVV10, along the film's normal, at 0 K and in a fixed cell", "program": "our DFT code", "known_error": "Against measurements, the electronic value was 5% too high on average (41 crystals). The static one was a median of 5% off (43), but up to 60% too high where a mode is soft, and over three times too high in rutile.", "pressure_at_this_lattice_GPa": -0.3, "static_permittivity": 24.4, "electronic_permittivity": 5.11}, "structure": {"about": "As relaxed above. The first 144 atoms are the film's.", "cell_in_the_plane_A": [[0.0, 7.31], [-10.171, 0.0]], "symbols": "O O O Zr Zr O O Zr Zr O O O O O O Zr Zr O O Zr Zr O O O O O O Zr Zr O O Zr Zr O O O O O O Zr Zr O O Zr Zr O O O O O O Zr Zr O O Zr Zr O O O O O O Zr Zr O O Zr Zr O O O O O O Zr Zr O O Zr Zr O O O O O O Zr Zr O O Zr Zr O O O O O O Zr Zr O O Zr Zr O O O O O O Zr Zr O O Zr Zr O O O O O O Zr Zr O O Zr Zr O O O O O O Zr Zr O O Zr Zr O O O Pt Pt Pt Pt Pt Pt Pt Pt Pt Pt Pt Pt Pt Pt Pt Pt Pt Pt Pt Pt Pt Pt Pt Pt Pt Pt Pt Pt Pt Pt Pt Pt Pt Pt Pt Pt Pt Pt Pt Pt Pt Pt Pt Pt Pt Pt Pt Pt Pt Pt Pt Pt Pt Pt Pt", "positions_A": "-3.83 7.24 37.59; -1.59 4.32 37.55; -1.19 7.12 37.38; -5.01 1.51 37.15; -5.11 5.45 37.12; -4.18 3.43 37.04; -1.74 1.92 36.24; -2.50 7.25 35.82; -2.47 3.76 35.80; -3.76 5.56 35.49; -4.28 1.12 35.37; -1.20 5.48 35.36; -3.77 3.42 33.99; -1.78 0.53 33.95; -1.22 3.31 33.84; -5.01 5.12 33.68; -5.06 1.64 33.52; -4.33 6.96 33.09; -1.78 5.45 32.61; -2.49 3.48 32.14; -2.49 7.25 32.01; -3.77 1.80 31.84; -4.33 4.55 31.76; -1.23 1.67 31.73; -3.77 6.93 30.32; -1.80 4.04 30.29; -1.23 6.80 30.19; -5.03 1.34 30.05; -5.04 5.12 29.93; -4.35 3.15 29.42; -1.80 1.64 28.97; -2.50 6.98 28.47; -2.50 3.45 28.35; -3.78 5.30 28.22; -4.34 0.75 28.12; -1.23 5.17 28.09; -3.77 3.13 26.67; -1.80 0.24 26.64; -1.23 2.99 26.54; -5.04 4.85 26.42; -5.04 1.31 26.29; -4.34 6.65 25.78; -1.80 5.15 25.33; -2.50 3.18 24.82; -2.50 6.96 24.70; -3.77 1.50 24.57; -4.33 4.26 24.47; -1.23 1.36 24.43; -3.78 6.65 23.03; -1.79 3.75 22.99; -1.23 6.50 22.89; -5.04 1.04 22.77; -5.04 4.81 22.65; -4.34 2.85 22.14; -1.79 1.35 21.69; -2.50 6.69 21.18; -2.51 3.16 21.05; -3.78 5.03 20.95; -4.29 0.48 20.82; -1.24 4.87 20.77; -3.80 2.94 19.37; -1.73 7.25 19.35; -1.26 2.70 19.27; -5.09 4.57 19.09; -5.05 1.02 19.01; -4.30 6.34 18.51; -1.78 4.87 17.97; -2.57 2.93 17.55; -2.55 6.74 17.50; -3.72 1.23 17.51; -4.41 3.98 17.15; -1.28 1.19 17.13; -8.91 7.24 37.59; -6.68 4.32 37.55; -6.28 7.12 37.38; -10.10 1.51 37.15; -0.02 5.45 37.12; -9.26 3.43 37.04; -6.82 1.92 36.24; -7.58 7.25 35.82; -7.56 3.76 35.80; -8.85 5.56 35.49; -9.36 1.12 35.37; -6.29 5.48 35.36; -8.85 3.42 33.99; -6.87 0.53 33.95; -6.31 3.31 33.84; -10.10 5.12 33.68; 0.03 1.64 33.52; -9.41 6.96 33.09; -6.87 5.45 32.61; -7.58 3.48 32.14; -7.58 7.25 32.01; -8.86 1.80 31.84; -9.41 4.55 31.76; -6.32 1.67 31.73; -8.86 6.93 30.32; -6.88 4.04 30.29; -6.32 6.80 30.19; -10.12 1.34 30.05; -10.13 5.12 29.93; -9.43 3.15 29.42; -6.88 1.64 28.97; -7.58 6.98 28.47; -7.58 3.45 28.35; -8.86 5.30 28.21; -9.42 0.75 28.12; -6.32 5.17 28.09; -8.86 3.13 26.67; -6.88 0.23 26.64; -6.32 3.00 26.54; -10.12 4.85 26.41; -10.13 1.31 26.28; -9.43 6.65 25.78; -6.88 5.15 25.33; -7.59 3.18 24.82; -7.58 6.95 24.70; -8.86 1.50 24.56; -9.43 4.26 24.46; -6.32 1.36 24.44; -8.87 6.63 23.02; -6.89 3.73 22.99; -6.32 6.49 22.90; -10.13 1.04 22.75; -10.13 4.81 22.63; -9.43 2.84 22.13; -6.87 1.33 21.67; -7.60 6.66 21.20; -7.59 3.13 21.05; -8.87 4.99 20.91; -9.40 0.46 20.79; -6.33 4.84 20.80; -8.87 2.83 19.37; -6.83 7.15 19.37; -6.34 2.65 19.24; 0.01 4.52 19.06; -10.13 1.04 18.95; -9.45 6.32 18.44; -6.92 4.79 18.02; -7.59 2.85 17.52; -7.63 6.65 17.50; -8.78 1.13 17.35; -9.45 3.74 17.16; -6.27 0.91 17.14; -6.97 1.18 6.00; -9.43 3.41 8.27; -8.21 2.31 10.50; -7.01 1.23 12.75; -6.83 2.90 14.91; -8.81 6.49 6.00; -1.11 1.41 8.27; -10.04 0.34 10.51; -8.88 6.60 12.75; -8.70 0.84 15.08; -7.89 3.84 6.00; -0.19 6.07 8.27; -9.14 5.01 10.49; -7.98 3.95 12.69; -7.76 5.49 15.01; -1.42 7.16 6.00; -3.89 2.08 8.27; -2.67 0.98 10.49; -1.49 7.22 12.70; -1.23 1.44 15.05; -0.49 4.50 6.00; -2.96 6.73 8.27; -1.73 5.64 10.48; -0.53 4.56 12.73; -0.38 6.15 15.00; -9.74 1.84 6.00; -2.04 4.07 8.27; -0.80 2.97 10.52; -9.79 1.93 12.80; -9.63 3.57 15.11; -4.19 0.51 6.00; -6.66 2.74 8.27; -5.47 1.67 10.48; -4.27 0.58 12.69; -4.03 2.10 14.93; -3.27 5.17 6.00; -5.73 0.08 8.27; -4.53 6.31 10.52; -3.31 5.18 12.68; -3.13 6.75 14.91; -2.34 2.51 6.00; -4.81 4.74 8.27; -3.58 3.62 10.47; -2.37 2.54 12.73; -2.16 4.12 14.99; -6.04 5.83 6.00; -8.51 0.75 8.27; -7.25 6.94 10.55; -6.00 5.86 12.97; -5.91 0.19 15.15; -5.12 3.17 6.00; -7.58 5.40 8.27; -6.36 4.34 10.54; -5.17 3.24 12.71; -4.88 4.72 15.24"}, "run_times": ["structure search with the learned potential PET-MAD and D3 (199 atoms): 538 s on 16 vCPUs (AMD EPYC).", "r²SCAN+rVV10 relaxation of the stack in our DFT code (199 atoms): 916 s on 32 vCPUs (AMD EPYC).", "r²SCAN+rVV10 gating of the stack with frozen ions in our DFT code (199 atoms): 1,045 s on 32 vCPUs (AMD EPYC).", "r²SCAN+rVV10 gating of the stack with relaxed ions in our DFT code (199 atoms): 5,525 s on 60 vCPUs (Intel Xeon).", "r²SCAN+rVV10 dielectric response of the bulk crystal in our DFT code (12 atoms): 41 s on 16 vCPUs (AMD EPYC)."]}